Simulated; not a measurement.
{"formula": "AgIn2SbTe2", "space_group": "Cmc2_1", "property": "point defect", "of": {"defect": "interstitial H"}, "method": {"name": "r²SCAN+rVV10 supercell at one k-point, searched from several starting structures in PBEsol, corrected for its size, and set against HSE06's band edges", "program": "VASP 6.6.1, with our DFT code for the band edges and the permittivity, and pydefect 0.10.1 for the correction", "known_error": "Hydrogen's levels were 0.07 eV from measured ones on average in eight semiconductors; formation energies were 0.5 eV off for Schottky and Frenkel pairs, nearly all in halides, and a like calculation of neutral oxygen vacancies was 0.8 eV off."}, "notes": ["Charges from +1 to −1 were calculated, in a supercell of 48 atoms whose images lie 10.9 Å apart. There, at one mean-value k-point, away from Γ, VASP relaxed eleven defect structures with PBEsol, and then, with r²SCAN+rVV10, the best at each charge that the defect held. A relaxation stops, often at its first step in the second functional, once it is predicted to gain under 4 meV more in the first or 8 meV in the second, and that gain is counted. One that runs out of steps may have up to 50 meV left. The size correction (after Kumagai and Oba) uses a static permittivity of 13.1 to 16.0 by axis, from our DFT code's perturbation theory with r²SCAN. That functional gives this crystal a direct gap of only 0.37 eV, so the permittivity is a rough one, from a coarse k-mesh that avoids the points of high symmetry.", "H₂ is taken as no richer than at 1000 K and 1 bar, and all else is at 0 K.", "The remaining notes are on the crystal's structure and ground state.", "r²SCAN+rVV10 puts Cu's and Ag's filled d levels too high, so such a compound's gap is typically 0.6 to 1.1 eV too narrow, and can close."], "caution": "Some of these results are doubtful; see the notes after them.", "structure": {"cell": {"a": 13.727, "b": 7.895, "c": 7.571}, "sites": [["Ag", "4a", 0, 0.1789, 0], ["In", "8b", 0.154, 0.3202, 0.4859], ["Sb", "4a", 0, 0.1376, 0.3532], ["Te", "8b", 0.168, 0.3369, 0.8666]], "relaxed_in": "r²SCAN+rVV10", "starting_structure": "a calculated one from the Alexandria database"}, "values": {"host_band_gap_eV": 0.47, "stable_charges": [1, -1], "further_charges_may_be_stable": true, "transition_levels": [{"charges": "+1/-1", "above_valence_band_eV": 0.45, "below_conduction_band_eV": 0.02}], "formation_energy_with_fermi_level_at_valence_band_top_eV": {"+1": 0.97, "-1": 1.87}, "formation_energy_with_fermi_level_in_mid_gap_eV": 1.2, "growth_for_these_energies": {"favours_the_defect": "most", "chemical_potentials_from_elements_at_0_K_eV": {"H": -0.71}, "in_equilibrium_with": ["H₂ gas at 1000 K and 1 bar"]}}, "ground_state": {"method": "r²SCAN+rVV10", "program": "our DFT code", "energy_above_hull_meV_per_atom": 85, "magnetic_order": "none"}, "notes_on_the_results": {"notes": ["Aligned by the mean electrostatic potential, HSE06's valence-band top lies 0.17 eV below r²SCAN+rVV10's, and its conduction-band bottom 0.07 eV above r²SCAN+rVV10's, whose gap is 0.23 eV with the supercell's settings. These values leave out spin–orbit coupling, which narrows the ground state's gap by 0.08 eV. Unless it is said below, a deep level stays put while those edges move, so its depth changes by that edge's shift.", "The level (+1/−1) takes more than one electron at once, but there the charge 0 lies 0.02 eV higher by a hydrogen-like estimate, so near that a negative U isn't shown.", "At a charge of +1, it has 1 Sb at 1.81 Å and 1 Ag at 1.84 Å. At a charge of −1, it has 1 Sb at 1.79 Å, and one Sb atom has moved 1.0 Å towards it.", "The level (+1/−1) lies so near the conduction-band bottom that the charge −1 may not be stable. Only its likeliest places were calculated, so a lower one may have been missed. Only the nearest neighbours are listed, so longer bonds may be left out."]}, "run_times": {"this_property": ["Our DFT code, r²SCAN single point, 2 runs (12 atoms): 17 s (3×3×3 k-mesh) and 32 s (96 k-points) on 4 vCPUs (AMD EPYC).", "Our DFT code, r²SCAN single point with band energies (12 atoms, 72 k-points, bands at 76 k-points): 24 s on 16 vCPUs (AMD EPYC).", "Our DFT code, r²SCAN single point with band energies, 5 runs (12 atoms, 72 k-points): from 34 s (bands at 7 k-points) to 37 s (bands at 10 k-points) on 4 vCPUs (AMD EPYC), summing to 2.9 min.", "Our DFT code, HSE06 single point with band energies, 2 runs (12 atoms, 36 k-points): 3.8 min (bands at 4 k-points) and 5.8 min (bands at 3 k-points) on 16 vCPUs (Intel Xeon).", "Our DFT code, HSE06 single point (12 atoms, 36 k-points): 4.2 min on 16 vCPUs (Intel Xeon).", "Our DFT code, r²SCAN single point with band energies (12 atoms, 60 k-points, bands at 4 k-points): 22 s on 4 vCPUs (Intel Xeon).", "Our DFT code, r²SCAN DFPT permittivity and Born charges with their ground state (12 atoms, 3×3×3 k-mesh): 3.1 min on 16 vCPUs (AMD EPYC).", "Our DFT code, r²SCAN DFPT Γ-point phonons with their ground state (12 atoms, 3×3×3 k-mesh): 54 min on 16 vCPUs (Intel Xeon).", "pydefect, finite-size charge corrections, 11 runs: 2 to 4 s each on 4 vCPUs (Intel Xeon), summing to 33 s.", "Its runs, timed or not, include those on the perfect crystal, and any on an element, but not those behind its hull of competing phases."]}}